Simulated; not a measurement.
{"formula": "C6H10O6", "space_group": "C2", "property": "spin–orbit splittings at the band edges", "method": {"name": "r²SCAN with spin–orbit coupling", "program": "dft", "known_error": "In our tests on 11 semiconductors with no atom heavier than tellurium, r²SCAN's split-off energies were typically 5% under the measured ones (in Carrier and Wei, arXiv:cond-mat/0403409), while its gaps are usually too narrow, and its spin splittings have had only one test against measurement (Sakano et al., arXiv:1205.3005)."}, "notes": ["The bands, and so the gap, were made self-consistent with spin–orbit coupling, with no atom moved.", "Coordinates of k are in the reciprocal axes of the conventional cell.", "The remaining notes are on the crystal's structure and ground state.", "In a crystal of molecules, the gap in r²SCAN+rVV10 was typically 35 to 45% narrower than by G₀W₀ in our tests."], "values": {"r²SCAN_gap_without_the_coupling_eV": 4.74, "r²SCAN_gap_with_the_coupling_eV": 4.74, "valence_top_at": "near k = (0.46, 0.5, −0.46)", "conduction_bottom_at": "near k = (1, 0.44, −0.5)", "valence_spin_splitting_meV": 0, "valence_spin_splitting_coefficient_α_eV_Å": "under 0.05", "conduction_spin_splitting_meV": 1}, "structure": {"cell": {"a": 14.777, "b": 4.208, "c": 6.864, "beta": 117.64}, "sites": [["C", "4c", 0.0498, 0, 0.1073], ["C", "4c", 0.1122, 0.8133, 0.4695], ["C", "4c", 0.14, 0.9867, 0.0582], ["H", "4c", 0.0546, 0.2314, 0.186], ["H", "4c", 0.0871, 1.033, 0.5152], ["H", "4c", 0.1023, 0.6161, 0.5607], ["H", "4c", 0.1976, 0.2252, 0.8989], ["H", "4c", 0.1929, 0.8342, 0.5101], ["O", "4c", 0.0501, 0.7488, 0.242], ["O", "4c", 0.1328, 0.1988, 0.9125], ["O", "4c", 0.2115, 0.8026, 0.1529]], "relaxed_in": "r²SCAN+rVV10", "starting_structure": "a measured one from the Crystallography Open Database"}, "ground_state": {"method": "r²SCAN+rVV10", "program": "dft", "energy_above_hull_meV_per_atom": 216, "magnetic_order": "none"}, "notes_on_the_results": {"notes": ["Without the coupling, neither edge is a threefold level that lies clear of the other bands, so no split-off energy is given.", "Spins at the valence edge: the band's two branches lie within 1 meV of each other. Near the zone-boundary point k = (0.5, 0.5, −0.5) they have no splitting that is linear in k, or one with a coefficient under 0.05 eV Å. The fit gives about 0.006, which is too small to be resolved here.", "Spins at the conduction edge: the band's two branches lie 1.3 meV apart. The edge is a valley away from the k-points at which time reversal makes them meet, so it has no linear coefficient.", "The remaining notes are on the crystal's structure and ground state.", "Its volume ends 7% smaller than in the measured structure from which it began. The calculation leaves out thermal and zero-point expansion."]}, "run_times": {"this_property": ["r²SCAN single point (22 atoms, 48 k-points): 9 s on 4 vCPUs (AMD EPYC).", "r²SCAN single point (22 atoms, 192 k-points): 5 s on 16 vCPUs (AMD EPYC).", "r²SCAN single point with band energies, 2 runs (22 atoms, 48 k-points): 5 s (bands at 46 k-points) and 11 s (bands at 104 k-points) on 16 vCPUs (AMD EPYC).", "r²SCAN+SOC single point with band energies (22 atoms, 48 k-points, with a search for the band edges over many further k-points): 24 s on 16 vCPUs (AMD EPYC).", "Together these used 13 vCPU-minutes."]}}